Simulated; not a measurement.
{"formula": "WMo", "space_group": "C2/m", "property": "plasma frequency and Fermi velocity", "method": {"name": "r²SCAN", "program": "The DFT code and BoltzTraP2 26.3.1", "known_error": "In our tests on 28 metals, its plasma frequencies missed the measured ones by 13% in the median and were mostly too high, most of all in the magnets Fe and FeSn, at 1.7 and 2.6 times the measured."}, "notes": ["BoltzTraP2 interpolated the bands from 15806 irreducible k-points. The sums over the Fermi surface are at 300 K, without spin–orbit coupling. The plasma frequency is Drude's, unscreened. All electrons are taken to have one mean free path λ, which isn't calculated. Correlations that make electrons heavier are left out."], "structure": {"cell": {"a": 9.993, "b": 3.159, "c": 6.322, "beta": 108.42}, "sites": [["W", "2a", 0, 0, 0], ["W", "4i", 0.3327, 0, 0.1671], ["Mo", "2c", 0, 0, 0.5], ["Mo", "4i", 0.3339, 0, 0.6665]], "relaxed_in": "r²SCAN", "starting_structure": "a calculated one from the Alexandria database"}, "values": {"plasma_frequency_eV": 7.44, "rms_fermi_velocity_1e5_m_per_s": 8.51, "resistivity_times_mean_free_path_1e-16_ohm_m2": 7.99, "lowest_plasma_frequency_eV": 7.3, "highest_plasma_frequency_eV": 7.58, "resistivity_times_mean_free_path_along_best_axis_1e-16_ohm_m2": 7.58, "resistivity_times_mean_free_path_along_worst_axis_1e-16_ohm_m2": 8.3}, "ground_state": {"method": "r²SCAN", "program": "dft", "energy_above_hull_meV_per_atom": 12, "magnetic_order": "none"}, "notes_on_the_results": {"notes": ["The plasma frequency is 7.58 eV at 15° from the normal to the bc plane, 7.44 along b and 7.30 at 15° from c, with a root mean square of 7.44. On their own k-mesh, these sums have 0.46 states per eV and atom at the Fermi level.", "The resistivity times λ is 7.58 × 10⁻¹⁶ Ω m² at 9° from the normal to the bc plane, 8.13 along b and 8.30 at 9° from c, with a harmonic mean of 7.99.", "The remaining notes are on the crystal's structure and ground state.", "The crystal lies 12 meV per atom above another structure of this formula, one from OQMD in space group Pm-3m."]}, "run_times": {"this_property": ["r²SCAN single point with band energies, 20 runs (6 atoms, 540 k-points): from 10 s (bands at 320 k-points) to 30 s (bands at 1,580 k-points) on 16 vCPUs (AMD EPYC), summing to 6.1 min.", "BoltzTraP2, band interpolation and Boltzmann transport, 3 runs (6 atoms, 8 bands): from 15 s (248 irreducible k-points) to 25 s (1,690 irreducible k-points) on 4 vCPUs (AMD EPYC), summing to 58 s.", "BoltzTraP2, band interpolation and Boltzmann transport, 2 runs (6 atoms, 8 bands): 59 s (4,606 irreducible k-points) and 20 min (15,806 irreducible k-points) on 32 vCPUs (Intel Xeon).", "Together these used 13 vCPU-hours."]}}